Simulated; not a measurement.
{"formula": "PdGe13Si17P", "space_group": "P1", "property": "electric field gradients and quadrupole couplings", "method": {"name": "r²SCAN", "program": "dft", "known_error": "In our tests on 74 crystals, 83 quadrupole couplings of various elements lay typically 10% from the measured ones, and within 25% four times in five, though small ones can be far off."}, "notes": ["The gradients are for atoms at rest. Vzz is the tensor's principal value of largest size. A coupling is the size of eQVzz/h, for the isotope's tabulated quadrupole moment Q (Stone, IAEA, INDC(NDS)-0833, 2021). A site's number counts its element's sites in the structure's order."], "caution": "Some of these results are doubtful; see the notes after them.", "structure": {"cell": {"a": 6.817, "b": 10.234, "c": 10.297, "alpha": 81.12, "beta": 83.95, "gamma": 71.57}, "sites": [["Pd", "1a", 0.0019, 0.0049, -0.001], ["Ge", "1a", 0.3464, 0.8023, 0.3464], ["Ge", "1a", 0.3509, 0.6697, 0.7211], ["Ge", "1a", 0.3491, 0.2903, 0.8569], ["Ge", "1a", 0.4728, 0.1839, 0.4279], ["Ge", "1a", 0.4871, 0.0513, 0.8056], ["Ge", "1a", 0.4837, 0.6831, 0.9309], ["Ge", "1a", 0.4787, 0.5602, 0.3043], ["Ge", "1a", 0.8445, 0.3555, 0.6645], ["Ge", "1a", 0.8627, 0.9705, 0.8026], ["Ge", "1a", 0.8614, 0.6023, 0.9147], ["Ge", "1a", 0.97, 0.3572, 0.8772], ["Ge", "1a", 0.9782, 0.1159, 0.6178], ["Ge", "1a", 0.9762, 0.5023, 0.4891], ["Si", "1a", 0.3389, 0.5499, 0.1041], ["Si", "1a", 0.3359, 0.172, 0.2224], ["Si", "1a", 0.3504, 0.0399, 0.6025], ["Si", "1a", 0.3492, 0.4194, 0.478], ["Si", "1a", 0.4636, 0.3175, 0.0607], ["Si", "1a", 0.4724, 0.4314, 0.6792], ["Si", "1a", 0.4816, 0.8127, 0.5497], ["Si", "1a", 0.4804, 0.9404, 0.1707], ["Si", "1a", 0.8247, 0.2241, 0.0551], ["Si", "1a", 0.8452, 0.8759, 0.1557], ["Si", "1a", 0.8488, 0.7392, 0.5332], ["Si", "1a", 0.8472, 0.1098, 0.412], ["Si", "1a", 0.8519, 0.4883, 0.284], ["Si", "1a", 0.9708, 0.881, 0.3607], ["Si", "1a", 0.9683, 0.2527, 0.2426], ["Si", "1a", 0.9789, 0.7444, 0.7358], ["Si", "1a", 0.9734, 0.6369, 0.1166], ["P", "1a", 0.3636, 0.9138, 0.9788]], "relaxed_in": "r²SCAN", "starting_structure": "a calculated one from the Open Quantum Materials Database"}, "values": {"sites": {"Pd": {"Vzz_1e21_V_per_m2": null}, "Ge1": {"Vzz_1e21_V_per_m2": 1.34, "asymmetry": 0.76, "Vzz_axis": "towards a neighbouring Ge", "isotope": "73Ge", "quadrupole_coupling_size_MHz": 6.35, "highest_NQR_line_MHz": 1.01}, "Ge2": {"Vzz_1e21_V_per_m2": 3.53, "asymmetry": 0.12, "Vzz_axis": "towards a neighbouring Ge", "isotope": "73Ge", "quadrupole_coupling_size_MHz": 16.7, "highest_NQR_line_MHz": 2.78}, "Ge3": {"Vzz_1e21_V_per_m2": -2.3, "asymmetry": 0.86, "Vzz_axis": "at 26° to its shortest bond (to Si)", "isotope": "73Ge", "quadrupole_coupling_size_MHz": 10.9, "highest_NQR_line_MHz": 1.7}, "Ge4": {"Vzz_1e21_V_per_m2": 1.0, "asymmetry": 0.84, "Vzz_axis": "towards a neighbouring Si", "isotope": "73Ge", "quadrupole_coupling_size_MHz": 4.72, "highest_NQR_line_MHz": 0.74}, "Ge5": {"Vzz_1e21_V_per_m2": 7.3, "asymmetry": 0.27, "Vzz_axis": "towards a neighbouring P", "isotope": "73Ge", "quadrupole_coupling_size_MHz": 34.6, "highest_NQR_line_MHz": 5.73}, "Ge6": {"Vzz_1e21_V_per_m2": 7.19, "asymmetry": 0.57, "Vzz_axis": "towards a neighbouring P", "isotope": "73Ge", "quadrupole_coupling_size_MHz": 34.1, "highest_NQR_line_MHz": 5.53}, "Ge7": {"Vzz_1e21_V_per_m2": 2.2, "asymmetry": 0.29, "Vzz_axis": "towards a neighbouring Ge", "isotope": "73Ge", "quadrupole_coupling_size_MHz": 10.4, "highest_NQR_line_MHz": 1.73}, "Ge8": {"Vzz_1e21_V_per_m2": -1.76, "asymmetry": 0.75, "Vzz_axis": "towards a neighbouring Si", "isotope": "73Ge", "quadrupole_coupling_size_MHz": 8.36, "highest_NQR_line_MHz": 1.33}, "Ge9": {"Vzz_1e21_V_per_m2": -2.91, "asymmetry": 0.82, "Vzz_axis": "towards a neighbouring Si", "isotope": "73Ge", "quadrupole_coupling_size_MHz": 13.8, "highest_NQR_line_MHz": 2.17}, "Ge10": {"Vzz_1e21_V_per_m2": 2.86, "asymmetry": 0.78, "Vzz_axis": "at 81° to its shortest bond (to Si)", "isotope": "73Ge", "quadrupole_coupling_size_MHz": 13.6, "highest_NQR_line_MHz": 2.15}, "Ge11": {"Vzz_1e21_V_per_m2": 2.83, "asymmetry": 0.92, "Vzz_axis": "towards a neighbouring Ge", "isotope": "73Ge", "quadrupole_coupling_size_MHz": 13.4, "highest_NQR_line_MHz": 2.08}, "Ge12": {"Vzz_1e21_V_per_m2": -1.15, "asymmetry": 0.31, "Vzz_axis": "at 18° to its shortest bond (to Si)", "isotope": "73Ge", "quadrupole_coupling_size_MHz": 5.44, "highest_NQR_line_MHz": 0.899}, "Ge13": {"Vzz_1e21_V_per_m2": 2.16, "asymmetry": 0.34, "Vzz_axis": "towards a neighbouring Ge", "isotope": "73Ge", "quadrupole_coupling_size_MHz": 10.2, "highest_NQR_line_MHz": 1.69}, "Si1": {"Vzz_1e21_V_per_m2": 0.81, "asymmetry": 0.96}, "Si2": {"Vzz_1e21_V_per_m2": 1.41, "asymmetry": 0.53}, "Si3": {"Vzz_1e21_V_per_m2": -1.18, "asymmetry": 0.56}, "Si4": {"Vzz_1e21_V_per_m2": -0.99, "asymmetry": 0.08}, "Si5": {"Vzz_1e21_V_per_m2": 1.14, "asymmetry": 0.59}, "Si6": {"Vzz_1e21_V_per_m2": -1.0, "asymmetry": 0.22}, "Si7": {"Vzz_1e21_V_per_m2": -1.03, "asymmetry": 0.75}, "Si8": {"Vzz_1e21_V_per_m2": 2.31, "asymmetry": 0.61}, "Si9": {"Vzz_1e21_V_per_m2": 2.72, "asymmetry": 0.71}, "Si10": {"Vzz_1e21_V_per_m2": 1.57, "asymmetry": 0.94}, "Si11": {"Vzz_1e21_V_per_m2": 0.74, "asymmetry": 0.34}, "Si12": {"Vzz_1e21_V_per_m2": 1.13, "asymmetry": 0.96}, "Si13": {"Vzz_1e21_V_per_m2": -0.55, "asymmetry": 0.67}, "Si14": {"Vzz_1e21_V_per_m2": 1.07, "asymmetry": 0.85}, "Si15": {"Vzz_1e21_V_per_m2": 0.69, "asymmetry": 0.38}, "Si16": {"Vzz_1e21_V_per_m2": 0.54, "asymmetry": 0.06}, "Si17": {"Vzz_1e21_V_per_m2": -0.65, "asymmetry": 0.52}, "P": {"Vzz_1e21_V_per_m2": -6.69, "asymmetry": 0.07}}}, "ground_state": {"method": "r²SCAN", "program": "dft", "energy_above_hull_meV_per_atom": 62, "magnetic_order": "none"}, "notes_on_the_results": {"notes": ["In 10²¹ V/m², Vzz comes out as +21.0 (asymmetry 0.96) at Pd. That isn't given as a value, since it's what is left of large parts that cancel, on which our codes have disagreed.", "By Löwdin's projections, Ge2's p orbital along the axis of Vzz holds 0.90 electrons, and the two across it 0.94 each on average; Ge5's p orbital along the axis of Vzz holds 0.78 electrons, and the two across it 0.93 each on average; Ge6's p orbital along the axis of Vzz holds 0.78 electrons, and the two across it 0.92 each on average. These counts move charge from anions to cations, so they compare only between sites with like neighbours, and to about 0.03 electron. In our tests an imbalance of under 0.2 electron followed the gradient poorly.", "At Si1, Si2, Si3, Si4, Si5, Si6, Si7, Si8, Si9, Si10, Si11, Si12, Si13, Si14, Si15, Si16, Si17 and P, a coarser mesh of k-points may change the gradient by up to a quarter, or by 0.04 × 10²¹ V/m² where it is small.", "Where the asymmetry is near 1, Vzz's sign and axis say little."]}, "run_times": {"this_property": ["r²SCAN single point with electric field gradients, 2 runs (32 atoms): 63 s (96 k-points) and 90 s (180 k-points) on 16 vCPUs (AMD EPYC).", "r²SCAN single point (32 atoms, 144 k-points): 2.7 min on 16 vCPUs (Intel Xeon).", "Together these used 84 vCPU-minutes."]}}